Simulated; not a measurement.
{"formula": "Li3Ni(AsO4)(CO3)", "space_group": "P2_1/m", "property": "effective masses", "method": {"name": "r²SCAN+U without spin–orbit coupling or phonons, as the bare bands' conductivity masses, averaged over each edge's carriers at 300 K", "program": "The DFT code and BoltzTraP2 26.3.1"}, "notes": ["A carrier's mass is the harmonic mean over directions.", "The distance to the next band is the least at one k-point, among the states within 0.1 eV of the edge.", "The masses are averaged over magnetic domains.", "The moments are held in their order, which a real crystal may have lost at 300 K. Another order, even of nearly the same energy, can halve or double a heavy mass.", "Values are capped at 50 mₑ. A heavier mass is only rough, and the interpolation's noise can make it far too light.", "These masses can depend strongly on the U, and with the same U two codes differed by a quarter in one of our tests. Real carriers in such a crystal may hop as small polarons, which are left out.", "The remaining notes are on the crystal's structure and ground state.", "In our tests on oxides of divalent Mn or Ni, the gap in r²SCAN with a U was mostly too narrow, by up to 1.8 eV.", "r²SCAN+U can choose the wrong magnetic order, or give one to a crystal that really has none."], "caution": "Some of these results are doubtful; see the notes after them.", "structure": {"cell": {"a": 4.981, "b": 6.474, "c": 8.424, "beta": 94.97}, "sites": [["Li", "2e", 0.2136, 0.25, 0.0989], ["Li", "4f", 0.2524, 0.514, 0.7338], ["Ni", "2e", 0.7923, 0.25, 0.6783], ["C", "2e", 0.6833, 0.25, 0.9656], ["As", "2e", 0.278, 0.25, 0.4156], ["O", "2e", 0.166, 0.25, 0.5974], ["O", "2e", 0.4991, 0.25, 0.8479], ["O", "2e", 0.62, 0.25, 0.4429], ["O", "2e", 0.6183, 0.25, 0.1099], ["O", "2e", 0.93, 0.25, 0.9325], ["O", "4f", 0.1656, 0.0543, 0.2943]], "relaxed_in": "r²SCAN+U (U = 2.4 eV on Ni)", "starting_structure": "a calculated one from the Materials Project"}, "values": {"electron_mass_mₑ": "over 50", "electron_masses_by_direction_mₑ": {"at 2° from the normal to the bc plane": "over 50", "along b": "over 50", "at 2° from c": "over 50"}, "electron_density_of_states_mass_mₑ": 23, "effective_density_of_conduction_states_at_300_K_per_cm3": 2.8e+21, "distance_to_the_next_conduction_band_of_its_spin_eV": 0.0, "hole_mass_mₑ": 12, "hole_masses_by_direction_mₑ": {"normal to the bc plane": 7.7, "along b": 9.6, "along c": 38}, "hole_density_of_states_mass_mₑ": 8.8, "effective_density_of_valence_states_at_300_K_per_cm3": 6.6e+20, "distance_to_the_next_valence_band_of_its_spin_eV": 0.0}, "ground_state": {"method": "r²SCAN+U", "program": "dft", "energy_above_hull_meV_per_atom": 61, "magnetic_order": "antiferromagnetic"}, "notes_on_the_results": {"notes": ["Electrons: 75 mₑ at 2° from the normal to the bc plane, 170 along b and 240 at 2° from c, with a harmonic mean of 130. Their density-of-states mass, with all bands and valleys, is 22.9 mₑ. At the edge's own wavevector, the next band of its spin lies 0.03 eV higher. Among the states within 0.1 eV of the edge, that vertical distance falls to zero.", "The magnetic cell is twice as large as the crystal's primitive cell. That folds the bands, so the next band can be the same one, brought from another wavevector."], "on_the_method": {"known_error": "We have no test on magnets or on bands as narrow as its electrons' and holes', whose masses depend strongly on the functional and the U, and whose real carriers often hop as small polarons."}}, "run_times": {"this_property": ["r²SCAN+U single point with band energies, 8 runs (52 atoms, 72 k-points, spin-polarised): from 18 s (bands at 1 k-point) to 4.4 min (bands at 160 k-points) on 16 vCPUs, summing to 15 min.", "BoltzTraP2, band interpolation and Boltzmann transport (52 atoms, 18 bands, 523 irreducible k-points): 6 s on 4 vCPUs (Intel Xeon).", "Together these used 4.0 vCPU-hours."]}}